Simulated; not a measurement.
{"formula": "Sr4OCl6", "space_group": "P6_3mc", "property": "Bader charges", "method": {"name": "r²SCAN+rVV10, with Bader's analysis of the density", "program": "our DFT code", "known_error": "In our tests on over 100 crystals, our DFT code's and VASP's mean charges of an element differed by 0.01 e in the median, and by about 0.3 e at most, in perchlorates, where our DFT code's match a calculation with all the electrons."}, "notes": ["A Bader charge is not an oxidation state: in a salt it's usually smaller, and in an alloy it also counts how the atoms share the space.", "Our own script averages the atoms' charges, and gives any maximum of the density on a bond between two like atoms of a non-metal or metalloid to those atoms.", "The remaining notes are on the crystal's structure and ground state.", "The gap of a halide in r²SCAN+rVV10 is typically 25 to 35% too narrow, by our tests."], "structure": {"cell": {"a": 9.436, "c": 7.162}, "sites": [["Sr", "2b", "1/3", "2/3", 0], ["Sr", "6c", 0.1964, 0.8036, 0.4313], ["O", "2b", "1/3", "2/3", 0.3271], ["Cl", "6c", 0.1401, 0.8599, 0.0387], ["Cl", "6c", 0.4672, 0.5328, 0.7196]], "relaxed_in": "r²SCAN+rVV10", "starting_structure": "a measured one from the Crystallography Open Database"}, "values": {"mean_charges_e": {"Sr": 1.62, "O": -1.48, "Cl": -0.83}, "mean_basin_volumes_Å3": {"Sr": 18.1, "O": 16.2, "Cl": 30.9}}, "ground_state": {"method": "r²SCAN+rVV10", "program": "our DFT code", "energy_above_hull_meV_per_atom": 0, "magnetic_order": "none"}, "run_times": {"this_property": ["Our DFT code, r²SCAN+rVV10 single point with Bader charges (22 atoms, 96 k-points): 14 s on 16 vCPUs (AMD EPYC)."]}}